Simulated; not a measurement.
{"formula": "CrRu", "space_group": "Cmmm", "property": "altermagnetism and spin splitting", "method": {"name": "r²SCAN", "program": "dft", "known_error": "Its classing of a given order agreed with a second analysis for all 137 antiferromagnets in our tests, so it is as sure as the calculated order and structure."}, "notes": ["The remaining notes are on the crystal's structure and ground state.", "r²SCAN puts the magnetic metals Cr, Fe and Co too low in energy beside many of their compounds, so one that has been made can seem unstable, most of all where that element is among its competing phases.", "r²SCAN can give a metal moments that are too large, or that the real one lacks, and can choose the wrong order."], "caution": "The crystal's structure or ground state is in some doubt; see the notes after the results.", "values": {"is_altermagnet": false, "largest_spin_moment_within_a_sphere_μB": 1.9}, "structure": {"cell": {"a": 5.843, "b": 6.358, "c": 2.799}, "sites": [["Cr", "4g", 0.2073, 0, 0], ["Ru", "4j", 0, 0.2859, 0.5]], "relaxed_in": "r²SCAN", "starting_structure": "a calculated one from the Alexandria database"}, "ground_state": {"method": "r²SCAN", "program": "dft", "energy_above_hull_meV_per_atom": 136, "magnetic_order": "antiferromagnetic"}, "notes_on_the_results": {"notes": ["In the calculated order, spins are opposed in all of the Cr–Cr pairs at 2.42 Å and in half at 2.80 Å. The real crystal's pattern can be another.", "It isn't an altermagnet, since a translation takes one spin's atoms to the other's, which makes the two spins' bands the same at every k-point. None of the orders that were searched is one.", "The remaining notes are on the crystal's structure and ground state.", "In its magnetic order, a distortion shifts atoms by up to 0.01 Å, which is averaged out in the structure that is given."]}}